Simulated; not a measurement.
{"formula": "LiMg2NpO6", "space_group": "R3", "property": "band gap", "method": {"name": "HSE06, without phonons or spin–orbit coupling, but for the values that name the coupling", "program": "dft", "known_error": "In our three tests on gaps that end in an empty f level, HSE06 without spin–orbit coupling lay 0 to 1.1 eV above the measured optical gap."}, "notes": ["The change that spin–orbit coupling makes to the gap is from HSE06 made self-consistent with it.", "Coordinates of k are in the reciprocal axes of the conventional cell."], "values": {"band_gap_eV": 3.05, "gap_type": "direct", "valence_top_at": "zone-boundary point k = (0.5, 0, 0.5)", "conduction_bottom_at": "zone-boundary point k = (0.5, 0, 0.5)", "least_direct_gap_eV": 3.05, "band_gap_with_spin_orbit_eV": 2.74, "gap_type_with_spin_orbit": "indirect, but nearly direct", "least_direct_gap_with_spin_orbit_eV": 2.76}, "structure": {"cell": {"a": 5.273, "c": 14.257}, "sites": [["Li", "3a", 0, 0, 0], ["Mg", "3a", 0, 0, 0.2096], ["Mg", "3a", 0, 0, 0.7232], ["Np", "3a", 0, 0, 0.519], ["O", "9b", 0.0112, 0.3546, 0.7832], ["O", "9b", 0.0453, 0.6781, 0.2753]], "relaxed_in": "r²SCAN", "starting_structure": "a calculated one from the Alexandria database"}, "ground_state": {"method": "r²SCAN", "program": "dft", "energy_above_hull_meV_per_atom": 90, "band_gap_eV": 1.32, "band_gap_with_spin_orbit_eV": 1.05, "magnetic_order": "none"}, "run_times": {"this_property": ["HSE06 single point with band energies, 2 runs (10 atoms): 30 s (50 k-points, bands at 3 k-points) and 49 s (5×5×5 k-mesh, bands at 5 k-points) on 16 vCPUs (Intel Xeon).", "HSE06+SOC single point with band energies (10 atoms, 50 k-points, bands at 3 k-points): 1.9 min on 16 vCPUs (Intel Xeon).", "Together these used 51 vCPU-minutes."]}}